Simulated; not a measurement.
{"formula": "HoAgSe2", "space_group": "P2_12_12_1", "property": "electric field gradients and quadrupole couplings", "method": {"name": "r²SCAN", "program": "our DFT code", "known_error": "In our tests on 74 crystals, 83 quadrupole couplings of various elements lay typically 10% from the measured ones, and within 25% four times in five, though small ones can be far off."}, "notes": ["The gradients are for atoms at rest. Vzz is the tensor's principal value of largest size. A site's number counts its element's sites in the structure's order.", "The remaining notes are on the crystal's structure and ground state.", "A real form can lie above another if it is made at high pressure or temperature. DFT can also misrank two forms, as r²SCAN puts rutile above anatase, and hcp Co above bcc.", "Ho is calculated as trivalent, with its 4f electrons held in the core, so their moment and levels are left out. Its PAW file is pslibrary's, regenerated with an added f projector that was set by agreement with VASP.", "r²SCAN puts Cu's and Ag's filled d levels too high, so such a compound's gap is typically 0.6 to 1.1 eV too narrow, and can close."], "caution": "Some of these results are doubtful; see the notes after them.", "structure": {"cell": {"a": 4.21, "b": 6.806, "c": 13.708}, "sites": [["Ag", "4a", 0.0084, 0.2068, 0.1254], ["Ho", "4a", 0.2267, 0.7071, 0.1279], ["Se", "4a", 0.2272, 0.5879, 0.774], ["Se", "4a", 0.2324, 0.9886, 0.9735]], "relaxed_in": "r²SCAN", "starting_structure": "a calculated one from the Materials Project"}, "values": {"sites": {"Ag": {"Vzz_1e21_V_per_m2": 6.52, "asymmetry": 0.18, "Vzz_axis": "at 67° to its shortest bond (to Se)"}, "Ho": {"Vzz_1e21_V_per_m2": null}, "Se1": {"Vzz_1e21_V_per_m2": 9.4, "asymmetry": 0.55}, "Se2": {"Vzz_1e21_V_per_m2": -6.82, "asymmetry": 0.21}}}, "ground_state": {"method": "r²SCAN", "program": "our DFT code", "energy_above_hull_meV_per_atom": 8, "magnetic_order_without_4f_moments": "none"}, "notes_on_the_results": {"notes": ["In 10²¹ V/m², Vzz comes out as −2.0 (asymmetry 0.88) at Ho. That isn't given as a value, since the 4f electrons are frozen as a round shell, which leaves out their own gradient.", "By Löwdin's projections, Ag's d orbitals hold 9.89 electrons, and dxy + dx²−y² − (dxz + dyz)/2 − dz² is −0.02, with z along the axis of Vzz. These counts move charge from anions to cations, so they compare only between sites with like neighbours, and to about 0.03 electron. A positive imbalance makes Vzz more positive, but uneven p orbitals, which aren't counted, often outweigh it.", "Where the asymmetry is near 1, Vzz's sign and axis say little.", "The remaining notes are on the crystal's structure and ground state.", "The crystal lies 8 meV per atom above another structure of this formula, one built by analogy with a form of HoAgTe₂, in space group P-42_1m."]}, "run_times": {"this_property": ["Our DFT code, r²SCAN single point with electric field gradients (16 atoms, 96 k-points): 45 s on 4 vCPUs (AMD EPYC).", "Our DFT code, r²SCAN single point (16 atoms, 96 k-points): 58 s on 4 vCPUs (AMD EPYC).", "Together these used 6.9 vCPU-minutes."]}}